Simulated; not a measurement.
{"formula": "NbGaGe", "space_group": "Cmcm", "property": "electric field gradients and quadrupole couplings", "method": {"name": "r²SCAN", "program": "dft", "known_error": "In our tests on 74 crystals, 83 quadrupole couplings of various elements lay typically 10% from the measured ones, and within 25% four times in five, though small ones can be far off."}, "notes": ["The gradients are for atoms at rest. Vzz is the tensor's principal value of largest size. A coupling is the size of eQVzz/h, for the isotope's tabulated quadrupole moment Q (Stone, IAEA, INDC(NDS)-0833, 2021)."], "caution": "Some of these results are doubtful; see the notes after them.", "values": {"sites": {"Nb": {"Vzz_1e21_V_per_m2": -2.63, "asymmetry": 0.05, "isotope": "93Nb", "quadrupole_coupling_size_MHz": 20.3, "highest_NQR_line_MHz": 3.39}, "Ga": {"Vzz_1e21_V_per_m2": -2.95, "asymmetry": 0.57, "Vzz_axis": "along b", "isotope": "69Ga", "quadrupole_coupling_size_MHz": 12.2, "highest_NQR_line_MHz": 6.42}, "Ge": {"Vzz_1e21_V_per_m2": 15.8, "asymmetry": 0.25, "isotope": "73Ge", "quadrupole_coupling_size_MHz": 74.7, "highest_NQR_line_MHz": 12.4}}}, "structure": {"cell": {"a": 3.677, "b": 14.437, "c": 3.682}, "sites": [["Nb", "4c", 0, 0.1005, 0.25], ["Ga", "4c", 0, 0.7491, 0.25], ["Ge", "4c", 0, 0.4343, 0.25]], "relaxed_in": "r²SCAN", "starting_structure": "a calculated one from the Alexandria database"}, "ground_state": {"method": "r²SCAN", "program": "dft", "energy_above_hull_meV_per_atom": 13, "magnetic_order": "none"}, "notes_on_the_results": {"notes": ["By Löwdin's projections, Ga's p orbital along the axis of Vzz holds 0.79 electrons, and the two across it 0.68 each on average. These counts move charge from anions to cations, so they compare only between sites with like neighbours, and to about 0.03 electron. In our tests an imbalance of under 0.2 electron followed the gradient poorly.", "At Nb and Ge, a coarser mesh of k-points may change the gradient by up to a quarter, or by 0.04 × 10²¹ V/m² where it is small."]}, "run_times": {"this_property": ["r²SCAN single point with electric field gradients (6 atoms, 3,960 k-points): 14 s on 16 vCPUs (AMD EPYC).", "r²SCAN single point with electric field gradients (6 atoms, 1,944 k-points): 29 s on 4 vCPUs (AMD EPYC).", "r²SCAN single point (6 atoms, 1,080 k-points): 24 s on 4 vCPUs (AMD EPYC).", "Together these used 7.3 vCPU-minutes."]}}